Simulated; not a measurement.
{"formula": "BaSrTi2O6", "space_group": "P4/mmm", "property": "vacancy", "of": {"defect": "Ba vacancy", "charge": 0}, "method": {"name": "r²SCAN supercell, relaxed in a fixed cell", "program": "dft", "known_error": "In 25 pure metals the vacancy's energy was 0.3 eV from the measured one on average and up to 1.1 eV off, and five vacancies other than O's in compounds with a gap were 0.2 to 1.1 eV too low; no alloy or metallic compound was checked, and of magnetic compounds only two oxides, whose O vacancies were 0.3 and 0.9 eV too high."}, "notes": ["It is in a supercell of 80 atoms that repeats every 11.2 Å.", "In the compound the chemical potential of Ba is at most its element's, and wherever it is lower, the vacancy costs less by as much.", "Only the neutral defect was calculated, though in a crystal with a gap a charged one may cost less.", "The remaining notes are on the crystal's structure and ground state.", "The gap in r²SCAN is typically 20 to 30% too narrow, by our tests."], "caution": "Some of these results are doubtful; see the notes after them.", "values": {"formation_energy_with_its_atom_put_in_its_element_eV": 9.31, "the_same_with_no_atom_moved_eV": 10.18, "element_as": "bcc Ba (space group Im-3m)", "change_of_net_moment_muB": 0.0}, "structure": {"cell": {"a": 3.951, "c": 7.899}, "sites": [["Ba", "1a", 0, 0, 0], ["Sr", "1b", 0, 0, 0.5], ["Ti", "2h", 0.5, 0.5, 0.2551], ["O", "1c", 0.5, 0.5, 0], ["O", "1d", 0.5, 0.5, 0.5], ["O", "4i", 0, 0.5, 0.2583]], "relaxed_in": "r²SCAN", "starting_structure": "a calculated one from the Alexandria database"}, "ground_state": {"method": "r²SCAN", "program": "dft", "energy_above_hull_meV_per_atom": 5, "magnetic_order": "none"}, "notes_on_the_results": {"notes": ["Relaxing moves the nearest atoms: 12 O by 0.04 Å outwards on average.", "The crystal's gap in r²SCAN is 2.21 eV, and the vacancy leaves 2.0 holes in the valence band or near it. Electrons or holes crowd the band of so small a cell, and an estimate of that, 0.11 eV, has been taken off the energy. Even so, the vacancy's energy can lie 0.5 eV from a lone one's.", "Many real oxides, nitrides and halides trap a hole on one or two anions beside a cation's vacancy, and a functional without exact exchange tends to spread it. So such a vacancy's empty levels may lie much deeper in the gap, and nothing here shows that it is a shallow acceptor.", "A learned potential (PET-OMat) gave DFT its first guess. It finds the crystal itself ready to distort, which may be its own error, so it didn't look for other minima, and one may be lower. Four further starting structures for DFT had a new bond between two of the vacancy's anions. Those gave no clearly lower form. Also relaxed: the same site from a starting structure with bonded anions, 0.39 eV higher (its largest move is O's 0.71 Å and its shortest new contact is O–O at 1.49 Å); the same site from a starting structure with bonded anions, 2.02 eV higher (its largest move is O's 1.24 Å, its shortest new contact is O–O at 1.50 Å and its highest filled level lies about 0.6 eV above the valence band); the same site from a starting structure with bonded anions, 2.24 eV higher (its largest move is O's 1.25 Å, its shortest new contact is O–O at 1.51 Å and its highest filled level lies about 0.7 eV above the valence band)."]}, "run_times": {"this_property": ["The learned potential PET-OMat, relaxations of a supercell with a vacancy (79 atoms, 1 defect position): 43 s on 16 vCPUs (Intel Xeon).", "r²SCAN relaxation in a fixed cell, 6 runs (2×2×2 k-mesh): from 24 s (79 atoms, 5 steps) to 76 s (79 atoms, 10 steps) on 16 vCPUs (AMD EPYC), summing to 4.7 min.", "r²SCAN single point, 11 runs (79 atoms): from 17 s (16 k-points) to 55 s (2×2×2 k-mesh, spin-polarised) on 16 vCPUs (AMD EPYC), summing to 7.1 min.", "r²SCAN single point, 3 runs: from 5 s (10 atoms, 64 k-points) to 49 s (79 atoms, 2×2×2 k-mesh) on 4 vCPUs (AMD EPYC), summing to 64 s.", "Together these used 3.4 vCPU-hours.", "Its runs, timed or not, include those on the perfect crystal, but not any shared ones behind its element's energy."]}}